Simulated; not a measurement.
{"formula": "Cs2EuNb6Br18", "space_group": "R-3", "property": "orbital make-up of the electronic states", "method": {"name": "r²SCAN+rVV10, with Löwdin's projections of the states", "program": "our DFT code", "known_error": "In our tests on 61 crystals, our DFT code and VASP agreed within 0.05 eV on a centre and 1 point on a share nine times in ten, but another choice of orbitals often changes a share by 10 to 60% of itself, and typically moves a centre by 0.1 eV, or by 0.3 for an early metal's d and 0.7 for a metal's p."}, "notes": ["Our DFT code projects the states on free atoms' orbitals, made orthogonal by Löwdin's method, and our own script averages over energy, so counts and shares are approximate.", "A shell's centre is the mean energy of the middle 80% of its filled states, over all its element's atoms, and its marks are the means around their 10% and 90% points. Its count includes its share of the bonds, so a formally empty shell has one too.", "Energies are from the valence-band top, and states are counted down to −12 eV, or −17 for Cs 5p, Eu 5d, Nb 4d and Br 4p. A shell may have gaps between its marks, so its centre is a mean and needn't be a level. Weight in a distant band can pull a mark far out, and the centre too.", "The shares of the highest filled and the lowest empty state are means over any states that are degenerate with them. Those within 0.3 eV can differ, since a flatter band nearby can outweigh that state.", "The rest of the states lies in shells that aren't named, such as most elements' outer s, or in no orbital, as between the atoms. Most metals' empty p shells aren't projected on, so their neighbours' counts and shares take in part of that weight.", "The empty d shell of Cs isn't projected on, so the other atoms' shares take in part of that weight.", "The d shell of Eu is wide enough to take in part of the neighbours' states, so its weight in the filled states can be too high.", "These states are calculated without spin–orbit coupling, which would split Br 4p, Cs 5p and Eu 4f.", "The remaining notes are on the crystal's structure and ground state.", "r²SCAN can make the volume of a compound of divalent Eu 5% too small.", "r²SCAN puts europium's filled 4f states too high, so the real gap may be much wider than r²SCAN's.", "r²SCAN+rVV10 can choose the wrong magnetic order, or give one to a crystal that really has none."], "caution": "The crystal's structure or ground state is in some doubt; see the notes after the results.", "values": {"filled_shells": {"Cs 5p": {"electrons_per_atom": 6.0, "centre_eV": -9.47, "lower_mark_eV": -9.5, "upper_mark_eV": -9.2}, "Eu 5d": {"electrons_per_atom": 1.3, "centre_eV": null, "lower_mark_eV": null, "upper_mark_eV": -3.1}, "Eu 4f": {"electrons_per_atom": 7.0, "centre_eV": -0.15, "lower_mark_eV": -0.2, "upper_mark_eV": 0.0}, "Nb 4d": {"electrons_per_atom": 3.8, "centre_eV": -3.72, "lower_mark_eV": -6.3, "upper_mark_eV": -1.8}, "Br 4p": {"electrons_per_atom": 5.3, "centre_eV": -4.64, "lower_mark_eV": -6.3, "upper_mark_eV": -3.0}}, "shares_within_0.3_eV_of_the_valence_band_top_percent": {"Eu 4f": 98, "Br 4p": 1, "Nb 4d": 1}, "shares_within_0.3_eV_of_the_conduction_band_bottom_percent": {"Nb 4d": 78, "Br 4p": 18, "the rest": 3}, "shares_of_the_highest_filled_state_percent": {"Eu 4f": 94, "Nb 4d": 3, "Br 4p": 2}, "shares_of_the_lowest_empty_state_percent": {"Nb 4d": 74, "Br 4p": 21, "the rest": 4}, "other_spins_edge_below_the_valence_band_top_eV": 1.11, "other_spins_edge_above_the_conduction_band_bottom_eV": 0.02, "top_and_bottom_have_opposite_spins": false}, "structure": {"cell": {"a": 9.905, "c": 27.345}, "sites": [["Cs", "6c", 0, 0, 0.2771], ["Eu", "3a", 0, 0, 0], ["Nb", "18f", 0.0336, 0.1867, 0.5438], ["Br", "18f", 0.0323, 0.2608, 0.9375], ["Br", "18f", 0.0409, 0.2293, 0.3917], ["Br", "18f", 0.0608, 0.2507, 0.1658]], "relaxed_in": "r²SCAN+rVV10", "starting_structure": "a calculated one from the Open Quantum Materials Database"}, "ground_state": {"method": "r²SCAN+rVV10", "program": "our DFT code", "energy_above_hull_meV_per_atom": 0, "magnetic_order": "ferromagnetic", "kind_of_order_is_decided_in_this_method": false}, "notes_on_the_results": {"notes": ["Part of Eu 5d lies far down, among the s bands, which pull its lower mark down to −16.0 eV, and can pull its centre too, which comes out at −6.12 eV, so neither is given as a value.", "The highest energy at which Cs 5p holds most of the states is −9.43 eV, and the next band begins 2.25 eV above that.", "The remaining notes are on the crystal's structure and ground state.", "The magnetic order is undecided, since the lowest states are too close to rank with confidence. The spins lie 9.9 Å or more apart and hardly couple, so they would be paramagnetic at all but the lowest temperatures."]}, "run_times": {"this_property": ["Our DFT code, r²SCAN+rVV10 single point with density of states (27 atoms, 5×5×5 k-mesh, 7×7×7 k-mesh for the density of states, spin-polarised): 27 min on 16 vCPUs (AMD EPYC)."]}}